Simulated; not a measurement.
{"formula": "Ni2PdGe4", "space_group": "R-3m", "property": "electric field gradients and quadrupole couplings", "method": {"name": "r²SCAN", "program": "our DFT code", "known_error": "In our tests on 74 crystals, 83 quadrupole couplings of various elements lay typically 10% from the measured ones, and within 25% four times in five, though small ones can be far off."}, "notes": ["The gradients are for atoms at rest. Vzz is the tensor's principal value of largest size. A coupling is the size of eQVzz/h, for the isotope's tabulated quadrupole moment Q (Stone, IAEA, INDC(NDS)-0833, 2021). A site's number counts its element's sites in the structure's order.", "The gradient at Pd is what is left of large parts that cancel. In our repeats of gradients over 0.3 × 10²¹ V/m² that passed our other checks, our DFT code's and VASP's sizes differed by over a quarter at 3 of 36 sites of Pd and 12 of 55 of Pt.", "The gradient at Ni is less sure than the known error says. In our repeats of gradients over 0.3 × 10²¹ V/m² that passed our other checks, our DFT code's and VASP's sizes differed by over a quarter at 17 of 48 sites of Ni and 12 of 44 of Ir, against 4% of all others."], "caution": "Some of these results are doubtful; see the notes after them.", "values": {"sites": {"Ni": {"Vzz_1e21_V_per_m2": -0.27, "asymmetry": 0.0, "isotope": "61Ni", "quadrupole_coupling_size_MHz": 1.06, "highest_NQR_line_MHz": 0.529}, "Pd": {"Vzz_1e21_V_per_m2": -8.65, "asymmetry": 0.0, "isotope": "105Pd", "quadrupole_coupling_size_MHz": 138, "highest_NQR_line_MHz": 41.4}, "Ge1": {"Vzz_1e21_V_per_m2": 1.64, "asymmetry": 0.0, "Vzz_axis": "along c (towards a neighbouring Ni)", "isotope": "73Ge", "quadrupole_coupling_size_MHz": 7.79, "highest_NQR_line_MHz": 1.3}, "Ge2": {"Vzz_1e21_V_per_m2": 7.47, "asymmetry": 0.0, "Vzz_axis": "along c", "isotope": "73Ge", "quadrupole_coupling_size_MHz": 35.4, "highest_NQR_line_MHz": 5.9}}}, "structure": {"cell": {"a": 3.808, "c": 25.396}, "sites": [["Ni", "6c", 0, 0, 0.1013], ["Pd", "3a", 0, 0, 0], ["Ge", "6c", 0, 0, 0.1976], ["Ge", "6c", 0, 0, 0.389]], "relaxed_in": "r²SCAN", "starting_structure": "a calculated one from the Alexandria database"}, "ground_state": {"method": "r²SCAN", "program": "our DFT code", "energy_above_hull_meV_per_atom": 46, "magnetic_order": "none"}, "notes_on_the_results": {"notes": ["By Löwdin's projections, Ge1's p orbital along the axis of Vzz holds 0.91 electrons, and the two across it 0.92 each on average; Ge2's p orbital along the axis of Vzz holds 0.83 electrons, and the two across it 0.95 each on average. These counts move charge from anions to cations, so they compare only between sites with like neighbours, and to about 0.03 electron. In our tests an imbalance of under 0.2 electron followed the gradient poorly.", "At Ni and Pd, a coarser mesh of k-points may change the gradient by up to a quarter, or by 0.04 × 10²¹ V/m² where it is small."]}, "run_times": {"this_property": ["Our DFT code, r²SCAN single point with electric field gradients, 2 runs (7 atoms): 9 s (2,646 k-points) and 18 s (4,624 k-points) on 16 vCPUs (AMD EPYC).", "Our DFT code, r²SCAN single point (7 atoms, 968 k-points): 22 s on 4 vCPUs (AMD EPYC).", "Together these used 8.7 vCPU-minutes."]}}